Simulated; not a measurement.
{"formula": "Cu2AuSi", "space_group": "Pnma", "property": "relaxed structure and formation energy", "method": {"name": "r²SCAN", "program": "dft", "known_error": "On alloys and other crystals with few anions or none in our tests, it missed measured formation enthalpies by 0.05 eV per atom and volumes by 1.5% on average. Its competing phases and elements may have used any of our builds. Put on one zero, their energies agreed within 0.13 meV per atom in nine of ten, but about one magnetic run in fifty ended in another state."}, "notes": ["A learned potential took the relaxation's first steps, and DFT finished it. No distortion of lower symmetry was looked for, except any that an order of spins or orbitals brings, so the crystal may be unstable against one.", "The values with spin–orbit coupling rest on a further run, with no atom moved. All the others leave it out.", "The hull is built from a list of measured and predicted phases of these elements, in the same method. Most of those were relaxed by a learned potential and then loosely by DFT, which in a few left the potential's cell as it was.", "In our tests the cohesive energies of 22 transition metals missed by 0.4 eV per atom on average, and a compound carries its elements' errors in proportion.", "The states at the Fermi level are averaged over about 0.1 eV.", "The formation energy is relative to fcc Cu, fcc Au and diamond Si.", "Our list of phases has no other structure of this formula, so none was compared."], "structure": {"cell": {"a": 7.013, "b": 7.152, "c": 4.486}, "sites": [["Cu", "8d", 0.1631, 0.0654, 0.089], ["Au", "4c", 0.0133, 0.25, 0.5841], ["Si", "4c", 0.3599, 0.25, 0.422]], "relaxed_in": "r²SCAN", "before_relaxation": {"source": "a calculated one from the Alexandria database", "space_group": "Pnma", "cell": {"a": 7.066, "b": 7.239, "c": 4.539}, "sites": [["Cu", "8d", 0.1644, 0.064, 0.0895], ["Au", "4c", 0.0144, 0.25, 0.587], ["Si", "4c", 0.3613, 0.25, 0.419]]}}, "values": {"formation_energy_eV_per_atom": 0.001, "energy_above_hull_meV_per_atom": 57, "cohesive_energy_eV_per_atom": 3.97, "band_gap_eV": 0.0, "states_at_fermi_level_per_eV_per_atom": 0.35, "unenhanced_sommerfeld_coefficient_mJ_per_K2_per_mol_of_atoms": 0.83, "density_g_per_cm3": 10.4, "volume_Å3_per_atom": 14.06, "magnetic_order": "none", "formation_energy_with_spin_orbit_eV_per_atom": -0.007, "band_gap_with_spin_orbit_eV": 0.0, "states_at_fermi_level_with_spin_orbit_per_eV_per_atom": 0.35, "dimensions_of_bonding": 3, "is_polar": false, "nearest_neighbours_Å": {"Cu–Si": 2.38, "Au–Si": 2.46}, "neighbours": {"Cu": "3 Si (1 at 2.38, 1 at 2.42 and 1 at 2.50 Å), 4 Cu (1 at 2.60, 1 at 2.64 and 2 at 2.72 Å) and 5 Au at 2.79 to 3.20 Å", "Au": "3 Si (1 at 2.46, 1 at 2.51 and 1 at 2.54 Å) and 10 Cu at 2.79 to 3.20 Å", "Si": "6 Cu (2 at 2.38, 2 at 2.42 and 2 at 2.50 Å) and 3 Au (1 at 2.46, 1 at 2.51 and 1 at 2.54 Å)"}, "shortest_distances_of_other_pairs_Å": {"Au–Au": 3.66, "Si–Si": 3.83}, "lowest_mixture_of_other_formulas": [{"formula": "Cu4Si", "space_group": "P2_13", "share_of_atoms": 0.625, "formation_energy_eV_per_atom": -0.081, "structure_is_from": "our own calculations"}, {"formula": "Au4Si", "space_group": "I-42m", "share_of_atoms": 0.312, "formation_energy_eV_per_atom": -0.019, "structure_is_from": "OQMD"}, {"formula": "Si", "share_of_atoms": 0.062}], "energy_above_that_mixture_meV_per_atom": 57}, "notes_on_the_results": {"notes": ["No lower state came from starting with parallel spins."]}, "run_times": {"relaxation_and_ground_state": ["The learned potential PET-MAD, first guess at the structure, which DFT may not use (16 atoms): 12 s on 4 vCPUs (AMD EPYC).", "r²SCAN single point, 2 runs (16 atoms): 19 s (48 k-points, spin-polarised) and 28 s (144 k-points, light settings) on 4 vCPUs (Intel Xeon).", "r²SCAN single point, 3 runs (16 atoms): from 7 s to 13 s (both of those: 144 k-points, spin-polarised, light settings) on 16 vCPUs, summing to 27 s.", "r²SCAN relaxation, 2 runs (16 atoms): 9 s (160 k-points, 6 steps) and 32 s (400 k-points, 4 steps) on 16 vCPUs.", "r²SCAN single point with band energies (16 atoms, 192 k-points, bands at 198 k-points): 22 s on 16 vCPUs (Intel Xeon).", "r²SCAN single point with density of states (16 atoms, 108 k-points, 864-point k-mesh for the density of states): 9 s on 16 vCPUs (AMD EPYC).", "r²SCAN+SOC single point with density of states (16 atoms, 108 k-points, 864-point k-mesh for the density of states): 1.7 min on 16 vCPUs (Intel Xeon).", "Together these used 58 vCPU-minutes."]}}